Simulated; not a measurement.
{"formula": "PrPt", "space_group": "Pnma", "property": "relaxed structure and ground state", "method": {"name": "PBEsol", "program": "VASP 6.6.1", "in_general": "The crystal is relaxed with density functional theory in VASP, a plane-wave PAW code, using PBEsol, a GGA functional, with spin. DFT starts from a learned potential's guess (PET-MAD or PET-OMat) where that lies near the starting structure, and from the starting structure too where the guess goes far. A few collinear magnetic orders are tried wherever a moment survives, and the relaxation keeps the starting symmetry unless such an order lowers it. All this is at 0 K, for perfectly ordered crystals, without zero-point energy, spin–orbit coupling, a Hubbard U or long-range dispersion forces. VASP gives the energies, forces and stresses, and our own optimiser moves the atoms and the cell, with the stress corrected for the finite cutoff.", "caveats": ["Holding 4f in the core can leave false steps in formation energy against La and Lu, which keep it in the valence. We haven't measured them in PBEsol. A frozen 4f shell overstates the lanthanides' contraction. In our r²SCAN tests against measured cells, insulators' volumes were typically 2% too large with Pr or Nd and 1 to 2% too small with Dy to Tm, against 0.5% too large with Y, La or Lu.", "Our PAW files hold the 4f electrons of Pr in the core, as those of a trivalent ion, so its 4f moments and levels are left out unless a method treats that shell by name."]}, "notes": ["Pr is calculated as trivalent, with its 4f electrons held in the core, so their moment and levels are left out.", "Holding 4f in the core can leave false steps in formation energy against La and Lu, which keep it in the valence. We haven't measured them in PBEsol. A frozen 4f shell overstates the lanthanides' contraction. In our r²SCAN tests against measured cells, insulators' volumes were typically 2% too large with Pr or Nd and 1 to 2% too small with Dy to Tm, against 0.5% too large with Y, La or Lu."], "values": {"volume_Å3_per_atom": 23.72, "density_g_per_cm3": 11.76, "formation_energy_eV_per_atom": -1.064, "band_gap_eV": 0.0, "magnetic_order_without_4f_moments": "none"}, "structure": {"cell": {"a": 7.309, "b": 4.567, "c": 5.685}, "sites": [["Pr", "4c", 0.1821, 0.25, 0.1383], ["Pt", "4c", 0.0431, 0.25, 0.6508]], "relaxed_in": "PBEsol", "starting_structure": "a calculated one from the Materials Project", "before_relaxation": {"space_group": "Pnma", "cell": {"a": 7.418, "b": 4.619, "c": 5.744}, "sites": [["Pr", "4c", 0.1831, 0.25, 0.1381], ["Pt", "4c", 0.0444, 0.25, 0.6525]]}}, "notes_on_the_results": {"notes": ["Relaxed PrPt: space group Pnma, 8 atoms in the primitive cell, 23.72 Å³ per atom, 11.76 g/cm³", "Neighbours: Pr has 7 Pt at 2.95 to 3.11 Å and 8 Pr (4 at 3.78, 2 at 3.84 and 2 at 3.87 Å). Pt has 2 Pt at 2.92 Å and 7 Pr at 2.95 to 3.11 Å.", "Formation energy: −1.064 eV per atom, from double hcp Pr (space group P6_3/mmc) and fcc Pt (space group Fm-3m).", "Magnetism: no moments. No lower state came from starting with parallel spins. Pr's 4f moment is left out, since its 4f electrons are held in the core.", "Band gap (PBEsol): none, so it is a metal. The density of states at the Fermi level, averaged over about 0.1 eV, is 0.53 per eV per atom."]}, "run_times": {"this_calculation": ["VASP, PBEsol single point, 4 runs (8 atoms): from 29 s (120 k-points, light settings) to 67 s (120 k-points, spin-polarised, light settings) on 16 vCPUs, summing to 3.0 min.", "The learned potential PET-OMat, finite-difference Hessian to precondition DFT's relaxation, 2 runs (8 atoms): 9 to 10 s each on 4 vCPUs.", "VASP, PBEsol relaxation, 2 runs (8 atoms): 2.6 min (96 k-points, 5 steps) and 3.6 min (240 k-points, 3 steps) on 16 vCPUs.", "VASP, PBEsol single point with band energies (8 atoms, 240 k-points, bands at 138 k-points): 97 s on 16 vCPUs (Intel Xeon).", "Together these used 2.9 vCPU-hours."]}}